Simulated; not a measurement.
{"formula": "BaYbI4", "space_group": "P2/m", "property": "spin–orbit splittings at the band edges", "method": {"name": "r²SCAN with spin–orbit coupling", "program": "dft", "known_error": "In our tests on 11 semiconductors with no atom heavier than tellurium, r²SCAN's split-off energies were typically 5% under the measured ones (in Carrier and Wei, arXiv:cond-mat/0403409), while its gaps are usually too narrow, and its spin splittings have had only one test against measurement (Sakano et al., arXiv:1205.3005)."}, "notes": ["The bands, and so the gap, were made self-consistent with spin–orbit coupling, with no atom moved.", "The crystal has an inversion, which with time reversal keeps every level twofold, so no band's spins are split.", "The remaining notes are on the crystal's structure and ground state.", "r²SCAN binds trivalent Yb too weakly, by about 0.6 eV for each Yb atom beyond its usual error, and divalent YbCl₂ by 0.4, in our tests against measurement.", "r²SCAN puts ytterbium's filled 4f states too high, so the real gap may be much wider than r²SCAN's.", "The ground state's two gaps alone don't show whether spin–orbit coupling has inverted the bands.", "With spin–orbit coupling a gap in r²SCAN+rVV10 is usually too narrow, unless the bands are inverted, so it needn't be nearer the real one than the gap without."], "caution": "The crystal's structure or ground state is in some doubt; see the notes after the results.", "values": {"r²SCAN_gap_without_the_coupling_eV": 0.67, "r²SCAN_gap_with_the_coupling_eV": 0.18, "valence_top_at": "Γ", "conduction_bottom_at": "Γ", "valence_spin_splitting_meV": 0, "valence_spin_splitting_coefficient_α_eV_Å": 0, "conduction_spin_splitting_meV": 0, "conduction_spin_splitting_coefficient_α_eV_Å": 0}, "structure": {"cell": {"a": 7.416, "b": 4.707, "c": 8.358, "beta": 110.85}, "sites": [["Ba", "1a", 0, 0, 0], ["Yb", "1f", 0, 0.5, 0.5], ["I", "2m", 0.2522, 0, 0.7238], ["I", "2n", 0.2614, 0.5, 0.2809]], "relaxed_in": "r²SCAN+rVV10", "starting_structure": "a calculated one from the Alexandria database"}, "ground_state": {"method": "r²SCAN+rVV10", "program": "dft", "energy_above_hull_meV_per_atom": 74, "magnetic_order": "none"}, "notes_on_the_results": {"notes": ["Without the coupling, neither edge is a threefold level that lies clear of the other bands, so no split-off energy is given.", "The remaining notes are on the crystal's structure and ground state.", "Another structure of this formula, one built by analogy in space group C2/c, lies 8 meV per atom below the crystal."]}, "run_times": {"this_property": ["r²SCAN single point, 2 runs (6 atoms): 10 s (36 k-points) and 22 s (144 k-points) on 4 vCPUs (Intel Xeon).", "r²SCAN single point with band energies (6 atoms, 96 k-points, bands at 162 k-points): 11 s on 16 vCPUs (Intel Xeon).", "r²SCAN single point with band energies (6 atoms, 96 k-points, bands at 5 k-points): 39 s on 4 vCPUs (Intel Xeon).", "r²SCAN+SOC single point with band energies (6 atoms, 54 k-points, with a search for the band edges over many further k-points): 13 s on 16 vCPUs (Intel Xeon).", "Together these used 11 vCPU-minutes."]}}